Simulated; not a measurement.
{"formula": "LaPdAsO", "space_group": "P4/nmm", "property": "optical response and colour of a metal", "method": {"name": "r²SCAN", "program": "dft", "known_error": "In our tests on 21 metals, its reflectance near 633 nm missed the measured one by 4 percentage points in the median, but by 19 to 28 in copper, TiN and AuAl₂, and in an earlier test by 38 in VN."}, "notes": ["The spectrum is that of independent particles, without local fields or spin–orbit coupling. The free electrons' damping isn't calculated, but taken as 0.1 eV. The transitions between bands are smeared by 0.1 eV, and their lifetimes, which would smooth peaks and dips, are left out.", "A reflectance is a flat surface's at normal incidence, and the colour is that of its mirror reflection in daylight. They and ε are means over polarisations. The film is free-standing and has that mean ε, and the sunlight is AM1.5G. The sphere is far smaller than the wavelength, and a value for a range is a mean over photon energy. The dip is the lowest clear local minimum from 390 to 750 nm, and its place is only rough.", "r²SCAN misplaces the f levels of La, so the transitions from or to them are unreliable.", "The lowest plasmon is taken as the first energy at which ε₁ rises through zero with an ε₂ under 2, or under 5 if that zero is sharp. The strongest peak of energy loss can lie far higher."], "values": {"unscreened_plasma_energy_of_free_electrons_eV": 3.92, "least_unscreened_plasma_energy_over_polarisations_eV": 0.42, "polarisation_of_plasmon_and_onset": "across c", "lowest_plasmon_eV": 1.68, "interband_onset_eV": null, "width_of_clear_window_above_plasmon_eV": 0.35, "reflectance_percent": {"450 nm": 35, "550 nm": 33, "633 nm": 20, "650 nm": 17}, "permittivity_at_633_nm": {"ε1": 7.4, "ε2": 0.72}, "dip_in_reflectance": {"wavelength_nm": 700, "reflectance_percent": 12}, "interband_ε2": {"0.5 eV": 13, "0.75 eV": 5.8, "1 eV": 2.9, "1.25 eV": 1.8, "1.5 eV": 1.0, "2 eV": 0.69, "3 eV": 11, "5 eV": 4.7}, "colour_CIELAB": {"L*": 62, "a*": -10, "b*": -6, "C*": 12}, "sunlight_absorbed_by_an_opaque_piece_percent": 57, "daylight_through_a_10_nm_film_percent": 56, "width_of_hyperbolic_range_eV": 1.3, "absorption_of_a_small_sphere_in_water_um2_per_um3": {"400 to 700 nm": 9.4, "700 to 1350 nm": 17}, "mean_interband_ε2_from_800_to_2500_nm": 4.6}, "structure": {"origin_choice": 2, "cell": {"a": 4.237, "c": 8.345}, "sites": [["La", "2c", 0.25, 0.25, 0.3627], ["Pd", "2a", 0.75, 0.25, 0], ["As", "2c", 0.25, 0.25, 0.8441], ["O", "2b", 0.75, 0.25, 0.5]], "relaxed_in": "r²SCAN", "starting_structure": "a calculated one from the Alexandria database"}, "ground_state": {"method": "r²SCAN", "program": "dft", "energy_above_hull_meV_per_atom": 0, "magnetic_order": "none"}, "notes_on_the_results": {"notes": ["The free electrons' plasma energy is 3.92 eV (4.8 across c and 0.4 along c). The plasmon is given for light polarised across c, where the crystal conducts best. With the transitions between bands, the lowest plasmon lies at 1.68 eV, where that polarisation's ε₁ rises through zero and ε₂, with the free electrons' part, is 0.99. By axis, the lowest plasmons are: 1.68 eV across c and none under 8 eV (a zero at 6.55 eV is too damped) along c.", "Up to 8 eV, the mean ε₂ of the transitions between bands has local peaks of 14 at 0.6 eV, 11 at 3.0 eV and 7.0 at 6.1 eV. For light polarised across c, the ε₂ of the transitions between bands is already over 1 at 0.3 eV, the lowest energy that is looked at, so no onset is given. But it falls under 1 higher up. Counting only energies below 5 eV, it stays there longest from 1.49 eV, and that stretch ends at 2.03 eV. It stays under 1 from the plasmon up to 2.03 eV, which is a clear window of 0.35 eV.", "At 633 nm, by axis, ε is 4.8 + 0.71i across c and 12 + 0.72i along c. Depending on the polarisation, it reflects 14% across c and 31% along c, a contrast of 17 points.", "Between 0.5 and 5 eV, a small sphere of it in water absorbs with its most prominent peak at 1.49 eV, where its cross-section for each volume is 63 μm² per μm³ and ε is −3.3 + 1.7i for the polarisation that absorbs most. The sphere's plasmon needs ε₁ near −3.5 and a small ε₂.", "From 0.3 eV, the lowest energy that is looked at, to 1.60 eV the crystal is hyperbolic: ε₁ is negative for one polarisation and positive for another, and in both larger in size than ε₂. The loss matters least at 0.84 eV, where ε is −29 + 8.5i across c and 9.1 + 1.9i along c. Its upper end is set by the negative ε₁, and just beyond it ε is −1.1 + 1.2i across c."]}, "run_times": {"this_property": ["r²SCAN single point with independent-particle optics (8 atoms, 384 k-points, 192-point k-mesh for the optics, 130 bands, k·p interpolation between the k-points): 56 s on 4 vCPUs (AMD EPYC)."]}}